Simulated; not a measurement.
{"formula": "HfNbCu2Si4", "space_group": "P4mm", "property": "orbital make-up of the electronic states", "method": {"name": "r²SCAN, with Löwdin's projections of the states", "program": "our DFT code", "known_error": "In our tests on 61 crystals, our DFT code and VASP agreed within 0.05 eV on a centre and 1 point on a share nine times in ten, but another choice of orbitals often changes a share by 10 to 60% of itself, and typically moves a centre by 0.1 eV, or by 0.3 for an early metal's d and 0.7 for a metal's p."}, "notes": ["Our DFT code projects the states on free atoms' orbitals, made orthogonal by Löwdin's method, and our own script averages over energy, so counts and shares are approximate.", "A shell's centre is the mean energy of the middle 80% of its filled states, over all its element's atoms, and its marks are the means around their 10% and 90% points. Its count includes its share of the bonds, so a formally empty shell has one too.", "Energies are from the Fermi level, and states are counted down to −12 eV, or −17 for Hf 5d, Nb 4d and Si 3p. A shell may have gaps between its marks, so its centre is a mean and needn't be a level. Weight in a distant band can pull a mark far out, and the centre too.", "Densities of states are of both spins, and are converged to about 5%, except beside narrow peaks and in dips. Those at the Fermi level are averaged over about 0.1 eV, so beside a steep edge they take in its tail.", "The rest of the states lies in shells that aren't named, such as most elements' outer s, or in no orbital, as between the atoms. Most metals' empty p shells aren't projected on, so their neighbours' counts and shares take in part of that weight.", "These states are calculated without spin–orbit coupling, which would split Hf 5d."], "values": {"filled_shells": {"Hf 5d": {"electrons_per_atom": 3.5, "centre_eV": -2.79, "lower_mark_eV": -7.7, "upper_mark_eV": -0.6}, "Nb 4d": {"electrons_per_atom": 4.6, "centre_eV": -2.87, "lower_mark_eV": -7.1, "upper_mark_eV": -0.8}, "Cu 3d": {"electrons_per_atom": 9.7, "centre_eV": -3.89, "lower_mark_eV": -5.3, "upper_mark_eV": -2.4}, "Si 3p": {"electrons_per_atom": 2.9, "centre_eV": -3.84, "lower_mark_eV": -8.0, "upper_mark_eV": -1.2}}, "states_at_the_fermi_level_per_eV_per_atom": 0.17, "mean_states_per_eV_per_atom_in_ranges_from_the_fermi_level": {"−1.5 to 0 eV": 0.41, "−0.3 to 0 eV": 0.19, "0 to 0.3 eV": 0.18, "0 to 1.5 eV": 0.26}, "shares_at_the_fermi_level_percent": {"Si 3p": 32, "Nb 4d": 28, "Hf 5d": 24, "Cu 3d": 6, "the rest": 9}, "states_at_the_fermi_level_per_eV_per_atom_of_its_element": {"Hf 5d": 0.33, "Nb 4d": 0.38, "Cu 3d": 0.043, "Si 3p": 0.11}}, "structure": {"cell": {"a": 3.613, "c": 8.885}, "sites": [["Hf", "1a", 0, 0, 0], ["Nb", "1b", 0.5, 0.5, 0.4612], ["Cu", "2c", 0.5, 0, 0.7287], ["Si", "1a", 0, 0, 0.5516], ["Si", "1b", 0.5, 0.5, 0.9046], ["Si", "2c", 0.5, 0, 0.2369]], "relaxed_in": "r²SCAN", "starting_structure": "a calculated one from the Open Quantum Materials Database"}, "ground_state": {"method": "r²SCAN", "program": "our DFT code", "energy_above_hull_meV_per_atom": 4, "magnetic_order": "none"}, "notes_on_the_results": {"notes": ["Within 1.5 eV of the Fermi level the density of states, per eV and atom and averaged over about 0.1 eV, is highest (0.63) at the lower end of that range. Within 1.5 eV of the Fermi level it is lowest (0.17) at +0.55 eV."]}, "run_times": {"this_property": ["Our DFT code, r²SCAN single point with density of states (8 atoms, 400 k-points, 2,592-point k-mesh for the density of states): 20 s on 16 vCPUs (AMD EPYC)."]}}